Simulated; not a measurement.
{"material": "amorphous B₀.₆Ta₀.₄O₁.₉ on monolayer MoSe₂", "family": "amorphous insulators on monolayer channels", "design": {"channel": "MoSe2", "host": "B", "guest": "Ta", "share": 0.4, "nitrogen": 0}, "what": "one periodic stack of amorphous B₀.₆Ta₀.₄O₁.₉ and monolayer MoSe₂, with two interfaces", "formula": "Mo12Ta18B28H8O91Se24", "method": "A stack is periodic, with one perfect trigonal prismatic sheet of 12 formula units between the two faces of a film of the insulator. The film was melted and quenched alone by the learned potential PET-MAD, with every mass set to 25 u, and four hydrogens on each face, which extra anions balance (two H₂O in an oxide). Restraints kept it within 21 Å, the anions apart, and each hydrogen on an anion near its face. That potential, with D3's dispersion, laid the sheet on the film and set the stack's height. Then r²SCAN+rVV10 relaxed its atoms for up to about eight steps at Γ, and r²SCAN at one other k-point lined up the sheet and the film's middle by the potentials at their atoms. The insulator's edges are medians over 6 cells of the glass alone, which PET-MAD quenched and r²SCAN relaxed. They are from PBE0 with 1/ε∞ of exact exchange, in one snapshot of PET-MAD's zero-point and 300 K vibrations. The sheet is cut from the 2H crystal, as r²SCAN+rVV10 relaxes that. Its edges are the free sheet's in HSE06, each moved as spin–orbit coupling moves r²SCAN's. The code is our DFT code, but for the crystal, the spin–orbit shifts and the glass's ε∞, which are VASP's.", "check_against_measurements": {"summary": "This method failed its check, against 20 barriers for holes by photoemission on MoS₂ and WS₂ of one or more layers. A change of insulator was 1.31 eV off (root mean square), where 0.5 was allowed and predicting no change gives 1.28. The values were 1.0 eV off, and the worst, one each of TiO₂ and ZnO, 2.5 eV. Three changes of channel on silica were 0.95 eV off, against 0.57. Six conduction edges by internal photoemission were from 0.4 eV too low to 1.4 eV too high. These figures are from before hydrogen was tethered to the anions in the melt. The channel's gap, which the barrier for electrons subtracts, is unchecked, as are the density, the permittivity and the bonds.", "properties": {}}, "caveats": ["The barriers rest on the dipoles of the film's faces, which the potential and the assumed amount of hydrogen set, and the standard errors leave that out. The potential feels no long-range field, and nothing keeps a film unpolarised. So a stack's barriers are for the film's middle, between faces whose own can differ by 2 eV. An insulator that is grown on a sheet may meet it quite differently, and its screening of the sheet's gap isn't included.", "A stack has a gap if r²SCAN gives it over 0.3 eV at its one k-point. The others are averaged in, and the mean is unsound if they are the majority.", "By our own rule, a cell is partly crystallised if its cations' strongest Bragg peak is over half a perfect crystal's. Glassy ones have 0.15 to 0.4 of it, and some lie between.", "The hybrid's gaps of these glasses can miss those of real films by about 2 eV either way. Silica's is 9.9 eV against a measured 8.9 (Afanas'ev and Stesmans, 2000).", "The quick quench leaves defects in some films, such as molecules of water, or silicon with under four anions."], "this_stack": {"electron_barrier_ev": 1.154, "hole_barrier_ev": 3.816, "r2scan_gap_at_one_k_point_ev": 2.004}, "mean_of_all_stacks": {"electron_barrier_ev": 1.151, "hole_barrier_ev": 3.82, "percent_with_a_gap": 100.0}, "partly_crystallised": false, "strongest_bragg_peak_of_the_cations": 0.18, "closest_pair_across_without_hydrogen": {"atoms": "Se–O", "angstrom": 3.19}, "hydrogens_on_no_anion": 0, "quench_ps": 15.0, "structure_from_learned_potential": {"lattice_angstrom": [[11.46, 0.0, 0.0], [-5.73, 9.924, 0.0], [0.0, 0.0, 28.874]], "sites_fractional": [["Mo", 0.1639, 0.6532, 0.0582], ["Se", 0.8297, 0.3187, 0.0021], ["Se", 0.8305, 0.3207, 0.1161], ["Mo", 0.3298, 0.9865, 0.0586], ["Se", 0.9965, 0.6534, 0.0011], ["Se", 0.9985, 0.6557, 0.1143], ["Mo", 0.1637, 0.154, 0.0586], ["Se", 0.83, 0.821, 0.0011], ["Se", 0.8299, 0.819, 0.1159], ["Mo", 0.3295, 0.4863, 0.0581], ["Se", 0.9962, 0.1529, 0.0016], ["Se", 0.9977, 0.154, 0.1162], ["Mo", 0.4959, 0.819, 0.0589], ["Se", 0.1622, 0.4858, 0.0008], ["Se", 0.164, 0.4873, 0.1157], ["Mo", 0.4966, 0.3202, 0.0584], ["Se", 0.1641, 0.9878, 0.001], ["Se", 0.1633, 0.9872, 0.1159], ["Mo", 0.6635, 0.6535, 0.0582], ["Se", 0.33, 0.3197, 0.0009], ["Se", 0.3304, 0.3208, 0.1158], ["Mo", 0.8308, 0.9865, 0.0592], ["Se", 0.4967, 0.6538, 0.001], ["Se", 0.496, 0.6517, 0.1153], ["Mo", 0.6638, 0.153, 0.0591], ["Se", 0.3297, 0.8197, 0.0015], ["Se", 0.3294, 0.8197, 0.1161], ["Mo", 0.8303, 0.4866, 0.0585], ["Se", 0.4978, 0.1531, 0.0013], ["Se", 0.4964, 0.1536, 0.1158], ["Mo", 0.9969, 0.8214, 0.0581], ["Se", 0.6639, 0.4865, 0.0009], ["Se", 0.6634, 0.4868, 0.1155], ["Mo", 0.9971, 0.32, 0.0589], ["Se", 0.664, 0.9859, 0.0025], ["Se", 0.6629, 0.9858, 0.1165], ["O", 0.0221, 0.97, 0.3198], ["O", 0.4616, 0.693, 0.2964], ["O", 0.801, 0.2131, 0.8317], ["O", 0.2752, 0.7475, 0.6387], ["B", 0.9539, 0.6493, 0.6114], ["O", 0.6048, 0.5075, 0.7615], ["B", 0.2077, 0.4063, 0.8367], ["B", 0.1189, 0.0068, 0.2856], ["O", 0.1147, 0.9117, 0.2557], ["Ta", 0.7389, 0.8947, 0.5282], ["O", 0.341, 0.8405, 0.4873], ["O", 0.2825, 0.0118, 0.6409], ["Ta", 0.7297, 0.9035, 0.8197], ["O", 0.8558, 0.233, 0.3349], ["O", 0.9384, 0.4943, 0.7989], ["B", 0.6666, 0.3107, 0.5659], ["O", 0.2396, 0.2154, 0.5373], ["O", 0.4379, 0.4733, 0.2467], ["B", 0.7752, 0.2288, 0.8769], ["Ta", 0.9517, 0.1923, 0.7944], ["Ta", 0.9115, 0.5178, 0.8586], ["O", 0.8159, 0.0203, 0.3527], ["O", 0.1807, 0.9078, 0.5017], ["B", 0.6142, 0.7442, 0.6685], ["B", 0.3179, 0.5591, 0.4103], ["O", 0.2822, 0.4786, 0.8753], ["Ta", 0.7477, 0.5339, 0.3513], ["O", 0.8355, 0.3572, 0.8948], ["O", 0.7321, 0.2651, 0.5938], ["O", 0.5228, 0.498, 0.8639], ["Ta", 0.386, 0.4354, 0.6592], ["Ta", 0.6629, 0.5472, 0.8237], ["O", 0.8629, 0.5684, 0.282], ["O", 0.2488, 0.6588, 0.3185], ["O", 0.3659, 0.3919, 0.4641], ["O", 0.4834, 0.4632, 0.6012], ["O", 0.7538, 0.0258, 0.4839], ["B", 0.4283, 0.4586, 0.504], ["Ta", 0.6061, 0.6303, 0.2606], ["Ta", 0.7369, 0.1196, 0.6212], ["O", 0.3687, 0.6549, 0.4437], ["O", 0.6119, 0.2427, 0.525], ["O", 0.7818, 0.3878, 0.3522], ["O", 0.6788, 0.3741, 0.2448], ["B", 0.7988, 0.7444, 0.6118], ["O", 0.2832, 0.4188, 0.7986], ["O", 0.4372, 0.214, 0.2235], ["O", 0.0821, 0.9685, 0.5791], ["Ta", 0.1598, 0.5669, 0.6087], ["B", 0.3112, 0.9395, 0.492], ["O", 0.5491, 0.8176, 0.5338], ["Ta", 0.759, 0.3144, 0.7723], ["B", 0.3596, 0.648, 0.3291], ["O", 0.6943, 0.3933, 0.8227], ["O", 0.4135, 0.0708, 0.4891], ["O", 0.797, 0.0239, 0.7632], ["O", 0.7224, 0.7388, 0.8139], ["O", 0.5303, 0.4443, 0.5219], ["B", 0.2382, 0.3728, 0.4575], ["B", 0.0051, 0.2774, 0.5859], ["B", 0.5552, 0.2955, 0.233], ["O", 0.3734, 0.5922, 0.3672], ["O", 0.66, 0.9124, 0.8787], ["B", 0.8178, 0.1346, 0.367], ["O", 0.6559, 0.4167, 0.5812], ["O", 0.0003, 0.6949, 0.567], ["O", 0.5412, 0.7339, 0.2231], ["O", 0.939, 0.9552, 0.499], ["O", 0.9095, 0.0416, 0.8361], ["O", 0.3894, 0.5435, 0.5227], ["B", 0.7844, 0.516, 0.2364], ["Ta", 0.8473, 0.8756, 0.3461], ["O", 0.7024, 0.3914, 0.7263], ["O", 0.7571, 0.9948, 0.5818], ["Ta", 0.248, 0.1205, 0.5928], ["O", 0.7462, 0.79, 0.2934], ["B", 0.8277, 0.0954, 0.446], ["O", 0.0373, 0.1998, 0.5595], ["O", 0.4358, 0.9381, 0.7117], ["O", 0.6993, 0.7611, 0.3883], ["O", 0.2171, 0.1372, 0.2808], ["O", 0.611, 0.5255, 0.3149], ["B", 0.6088, 0.989, 0.896], ["B", 0.4402, 0.721, 0.2505], ["O", 0.9098, 0.7125, 0.479], ["O", 0.0858, 0.6227, 0.8844], ["O", 0.9016, 0.2889, 0.7512], ["O", 0.9284, 0.2214, 0.6245], ["O", 0.1077, 0.2244, 0.7624], ["O", 0.685, 0.739, 0.4833], ["O", 0.248, 0.491, 0.6382], ["O", 0.6901, 0.522, 0.4137], ["O", 0.7836, 0.1464, 0.412], ["O", 0.9746, 0.4492, 0.305], ["O", 0.2928, 0.3875, 0.7182], ["O", 0.4099, 0.1427, 0.5662], ["O", 0.5656, 0.8691, 0.7897], ["Ta", 0.7735, 0.7043, 0.4368], ["Ta", 0.6113, 0.9763, 0.7338], ["B", 0.2301, 0.344, 0.7582], ["O", 0.3223, 0.7186, 0.24], ["O", 0.0077, 0.5823, 0.6335], ["O", 0.623, 0.1369, 0.7654], ["O", 0.9503, 0.103, 0.4388], ["B", 0.2226, 0.6775, 0.2735], ["B", 0.9784, 0.5556, 0.2831], ["O", 0.5329, 0.998, 0.6133], ["B", 0.555, 0.4434, 0.5683], ["B", 0.9493, 0.9884, 0.452], ["O", 0.9342, 0.8975, 0.4191], ["O", 0.7174, 0.77, 0.6386], ["B", 0.6058, 0.4312, 0.7235], ["B", 0.1404, 0.2424, 0.5278], ["O", 0.8722, 0.5147, 0.2024], ["O", 0.827, 0.6214, 0.8633], ["Ta", 0.381, 0.9271, 0.6502], ["O", 0.7228, 0.5986, 0.226], ["O", 0.5027, 0.623, 0.6723], ["O", 0.8195, 0.7902, 0.5657], ["O", 0.476, 0.9312, 0.9072], ["O", 0.0958, 0.651, 0.2623], ["O", 0.518, 0.3962, 0.689], ["B", 0.8694, 0.3561, 0.3316], ["Ta", 0.0086, 0.8319, 0.5289], ["B", 0.4773, 0.1534, 0.5254], ["O", 0.1369, 0.3077, 0.4887], ["O", 0.0718, 0.3333, 0.8386], ["O", 0.7138, 0.11, 0.6843], ["O", 0.6215, 0.8481, 0.6943], ["O", 0.2458, 0.6538, 0.5531], ["O", 0.8621, 0.6798, 0.6305], ["O", 0.044, 0.4069, 0.5747], ["O", 0.8828, 0.7094, 0.3613], ["O", 0.6865, 0.1252, 0.9038], ["Ta", 0.3803, 0.7032, 0.5077], ["O", 0.2628, 0.2484, 0.6351], ["O", 0.2166, 0.4309, 0.4195], ["H", 0.0472, 0.8213, 0.2637], ["H", 0.948, 0.6033, 0.1972], ["H", 0.3856, 0.3867, 0.2614], ["H", 0.2836, 0.1484, 0.2575], ["H", 0.23, 0.4523, 0.9035], ["H", 0.1658, 0.6211, 0.8753], ["H", 0.4342, 0.4906, 0.8693], ["H", 0.4304, 0.8354, 0.9022]]}, "structure_after_r2scan": {"lattice_angstrom": [[11.46, 0.0, 0.0], [-5.73, 9.924, 0.0], [0.0, 0.0, 28.874]], "sites_fractional": [["Mo", 0.1629, 0.6157, 0.0551], ["Se", 0.8289, 0.2816, 0.999], ["Se", 0.8292, 0.2826, 0.1136], ["Mo", 0.3291, 0.9492, 0.0554], ["Se", 0.9946, 0.615, 0.9978], ["Se", 0.9971, 0.6173, 0.112], ["Mo", 0.1626, 0.1158, 0.0553], ["Se", 0.8292, 0.7831, 0.9974], ["Se", 0.8289, 0.7817, 0.1128], ["Mo", 0.3292, 0.4488, 0.0549], ["Se", 0.9955, 0.1158, 0.9979], ["Se", 0.996, 0.1154, 0.1131], ["Mo", 0.4955, 0.7819, 0.0553], ["Se", 0.1617, 0.4483, 0.9975], ["Se", 0.1635, 0.4497, 0.1129], ["Mo", 0.4953, 0.2825, 0.0555], ["Se", 0.1631, 0.9497, 0.9975], ["Se", 0.1624, 0.9492, 0.113], ["Mo", 0.6626, 0.6155, 0.0548], ["Se", 0.3291, 0.282, 0.9976], ["Se", 0.3288, 0.2827, 0.113], ["Mo", 0.8292, 0.949, 0.0555], ["Se", 0.4959, 0.6158, 0.9973], ["Se", 0.4959, 0.6146, 0.1124], ["Mo", 0.6622, 0.1158, 0.056], ["Se", 0.3287, 0.7822, 0.9979], ["Se", 0.3292, 0.7821, 0.1129], ["Mo", 0.8285, 0.4485, 0.0557], ["Se", 0.4962, 0.1167, 0.9984], ["Se", 0.495, 0.1158, 0.1133], ["Mo", 0.996, 0.7835, 0.0549], ["Se", 0.6625, 0.4482, 0.9975], ["Se", 0.6613, 0.4491, 0.1128], ["Mo", 0.9958, 0.2822, 0.0558], ["Se", 0.6627, 0.9498, 0.9984], ["Se", 0.6619, 0.948, 0.1132], ["O", 0.9979, 0.9619, 0.3196], ["O", 0.4336, 0.6783, 0.2948], ["O", 0.8165, 0.2398, 0.8316], ["O", 0.2809, 0.7644, 0.6415], ["B", 0.9612, 0.6633, 0.6149], ["O", 0.6213, 0.5329, 0.7624], ["B", 0.2235, 0.4247, 0.8375], ["B", 0.1045, 0.9967, 0.2898], ["O", 0.1088, 0.9012, 0.2625], ["Ta", 0.7465, 0.9032, 0.5308], ["O", 0.366, 0.8687, 0.4963], ["O", 0.2915, 0.0312, 0.6396], ["Ta", 0.7359, 0.9252, 0.8194], ["O", 0.8348, 0.2193, 0.334], ["O", 0.9533, 0.5181, 0.7988], ["B", 0.6749, 0.3273, 0.5632], ["O", 0.2455, 0.2338, 0.5364], ["O", 0.4128, 0.4439, 0.2549], ["B", 0.7876, 0.2568, 0.8766], ["Ta", 0.9644, 0.2151, 0.7951], ["Ta", 0.9304, 0.545, 0.8585], ["O", 0.7889, 0.0058, 0.3537], ["O", 0.1854, 0.9121, 0.5011], ["B", 0.6236, 0.7676, 0.6689], ["B", 0.32, 0.5887, 0.4137], ["O", 0.2991, 0.4898, 0.8763], ["Ta", 0.7377, 0.5277, 0.3529], ["O", 0.8552, 0.3847, 0.895], ["O", 0.7407, 0.2793, 0.5898], ["O", 0.5378, 0.5126, 0.8665], ["Ta", 0.3998, 0.457, 0.6602], ["Ta", 0.6763, 0.5698, 0.8253], ["O", 0.8411, 0.5568, 0.2835], ["O", 0.2231, 0.6528, 0.3154], ["O", 0.3707, 0.4142, 0.4644], ["O", 0.4999, 0.4875, 0.6023], ["O", 0.7528, 0.0274, 0.4852], ["B", 0.4286, 0.4726, 0.5059], ["Ta", 0.5775, 0.6067, 0.2628], ["Ta", 0.7433, 0.1363, 0.6205], ["O", 0.3745, 0.6743, 0.4501], ["O", 0.6175, 0.2613, 0.5221], ["O", 0.7764, 0.3841, 0.3551], ["O", 0.6508, 0.3535, 0.2541], ["B", 0.8082, 0.7599, 0.6145], ["O", 0.2977, 0.437, 0.7988], ["O", 0.4165, 0.1796, 0.2295], ["O", 0.0918, 0.987, 0.5776], ["Ta", 0.1667, 0.5826, 0.6122], ["B", 0.3209, 0.9567, 0.4945], ["O", 0.5585, 0.8195, 0.5415], ["Ta", 0.7747, 0.3397, 0.7727], ["B", 0.3386, 0.6547, 0.3283], ["O", 0.7101, 0.4162, 0.8227], ["O", 0.4119, 0.0911, 0.4878], ["O", 0.8046, 0.047, 0.7629], ["O", 0.7266, 0.7594, 0.8153], ["O", 0.5323, 0.4581, 0.5226], ["B", 0.2428, 0.3928, 0.4567], ["B", 0.0123, 0.2932, 0.5859], ["B", 0.5315, 0.2667, 0.24], ["O", 0.3682, 0.6395, 0.3713], ["O", 0.6677, 0.9426, 0.8769], ["B", 0.7994, 0.1246, 0.3673], ["O", 0.6661, 0.4339, 0.5796], ["O", 0.0107, 0.7119, 0.5709], ["O", 0.51, 0.6998, 0.2215], ["O", 0.9437, 0.9625, 0.4993], ["O", 0.9177, 0.0619, 0.8351], ["O", 0.385, 0.5507, 0.5271], ["B", 0.7529, 0.4911, 0.2392], ["Ta", 0.823, 0.8631, 0.3454], ["O", 0.7187, 0.4175, 0.7266], ["O", 0.7673, 0.0099, 0.5826], ["Ta", 0.257, 0.1399, 0.5921], ["O", 0.7188, 0.774, 0.2939], ["B", 0.8233, 0.0945, 0.4462], ["O", 0.041, 0.216, 0.5578], ["O", 0.4461, 0.9656, 0.7116], ["O", 0.6879, 0.753, 0.3917], ["O", 0.2068, 0.1262, 0.2868], ["O", 0.5947, 0.5179, 0.3204], ["B", 0.6138, 0.0172, 0.8944], ["B", 0.4105, 0.6948, 0.2478], ["O", 0.9126, 0.7195, 0.4817], ["O", 0.107, 0.6568, 0.8808], ["O", 0.9158, 0.3117, 0.7513], ["O", 0.9348, 0.236, 0.6243], ["O", 0.1195, 0.2429, 0.7633], ["O", 0.6875, 0.7442, 0.4864], ["O", 0.2588, 0.5094, 0.6407], ["O", 0.6913, 0.5219, 0.4171], ["O", 0.7755, 0.1437, 0.4128], ["O", 0.9502, 0.4308, 0.3003], ["O", 0.3057, 0.4014, 0.7186], ["O", 0.4193, 0.1656, 0.5651], ["O", 0.5723, 0.8923, 0.7883], ["Ta", 0.7708, 0.7034, 0.4394], ["Ta", 0.6224, 0.0033, 0.7338], ["B", 0.2427, 0.3608, 0.7589], ["O", 0.2934, 0.6916, 0.236], ["O", 0.0119, 0.5937, 0.6371], ["O", 0.6356, 0.1622, 0.7658], ["O", 0.9451, 0.1016, 0.4376], ["B", 0.1955, 0.6602, 0.2693], ["B", 0.9537, 0.5394, 0.28], ["O", 0.5399, 0.0153, 0.613], ["B", 0.5647, 0.4619, 0.5685], ["B", 0.9457, 0.9882, 0.4516], ["O", 0.9252, 0.8939, 0.4194], ["O", 0.7294, 0.7898, 0.6409], ["B", 0.6224, 0.4575, 0.7246], ["B", 0.144, 0.257, 0.526], ["O", 0.8347, 0.4794, 0.2056], ["O", 0.8433, 0.647, 0.8615], ["Ta", 0.3885, 0.9454, 0.6504], ["O", 0.6912, 0.572, 0.2282], ["O", 0.5123, 0.6455, 0.673], ["O", 0.8292, 0.8023, 0.5679], ["O", 0.4809, 0.9569, 0.9053], ["O", 0.069, 0.6336, 0.2581], ["O", 0.5341, 0.422, 0.6898], ["B", 0.8519, 0.3444, 0.3305], ["Ta", 0.0153, 0.8419, 0.5298], ["B", 0.4827, 0.1743, 0.5234], ["O", 0.1381, 0.3176, 0.4858], ["O", 0.0868, 0.356, 0.8383], ["O", 0.7231, 0.1372, 0.6836], ["O", 0.6295, 0.8742, 0.6924], ["O", 0.2496, 0.6711, 0.5567], ["O", 0.8695, 0.6944, 0.6338], ["O", 0.0551, 0.4248, 0.5767], ["O", 0.8695, 0.7054, 0.3607], ["O", 0.69, 0.1537, 0.9014], ["Ta", 0.389, 0.7183, 0.5137], ["O", 0.2769, 0.271, 0.634], ["O", 0.2233, 0.4565, 0.4198], ["H", 0.0342, 0.8113, 0.2668], ["H", 0.897, 0.5632, 0.1907], ["H", 0.353, 0.3582, 0.2692], ["H", 0.2741, 0.133, 0.2643], ["H", 0.2471, 0.4736, 0.9044], ["H", 0.1898, 0.7007, 0.8636], ["H", 0.4479, 0.5033, 0.8721], ["H", 0.4378, 0.8602, 0.9037]]}, "definitions": "The barrier for holes is the channel's valence edge less the insulator's, and that for electrons is the insulator's conduction edge less the channel's. By our own rule, the glass's valence edge passes over one filled level for every 20 anions, which in oxides usually puts it 0.2 to 0.7 eV under the highest, and with nitrogen can put it further. Its conduction edge passes over up to as many empty levels that are spread over fewer than ten atoms.", "run_times": ["r²SCAN and HSE06 on the channel in our DFT code, 2 runs (3 to 12 atoms): 10 to 58 s each on 16 vCPUs (AMD EPYC).", "melt, quench and vibrations of the glass with PET-MAD, 6 runs (116 atoms): 1,143 to 2,749 s each on 4 vCPUs (AMD EPYC, Intel Xeon).", "r²SCAN relaxation of the glass in our DFT code, 6 runs (116 atoms): 215 to 746 s each on 16 vCPUs (AMD EPYC, Intel Xeon).", "levels of the glass in our DFT code, once with HSE06 and twice with dielectric-dependent PBE0, 6 runs (116 atoms): 225 to 488 s each on 16 vCPUs (AMD EPYC, Intel Xeon).", "melt and quench of the film with PET-MAD, 16 runs (145 atoms): 2,550 to 3,404 s each on 4 vCPUs (AMD EPYC).", "relaxation of the sheet on the film with PET-MAD and D3, 16 runs (181 atoms): 403 to 692 s each on 4 vCPUs (AMD EPYC).", "r²SCAN+rVV10 relaxation of the stack in our DFT code, 16 runs (181 atoms): 81 to 337 s each on 16 vCPUs (AMD EPYC, Intel Xeon)."]}